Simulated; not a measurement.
{"formula": "MgSnSb2", "space_group": "I-42d", "property": "point defect", "of": {"defect": "Ce on Mg's site"}, "method": {"name": "r²SCAN+rVV10 supercell at one k-point, searched from several starting structures in PBEsol, corrected for its size, and set against HSE06's band edges", "program": "VASP 6.6.1, with our DFT code for the band edges and the permittivity, and pydefect 0.10.1 for the correction", "known_error": "Levels of a 4f shell weren't checked against measurement, but in r²SCAN Eu's lay 1.1 and 2.9 eV nearer the valence band, in two crystals, than an empirical model of spectra puts them; formation energies were 0.5 eV off for Schottky and Frenkel pairs, nearly all in halides, and a like calculation of neutral oxygen vacancies was 0.8 eV off."}, "notes": ["Charges from +2 to −4 were calculated, in a supercell of 48 atoms whose images lie 12.2 Å apart. There, at one mean-value k-point, away from Γ, VASP relaxed 33 defect structures with PBEsol, and then, with r²SCAN+rVV10, the best at each charge that the defect held. A relaxation stops, often at its first step in the second functional, once it is predicted to gain under 4 meV more in the first or 8 meV in the second, and that gain is counted. One that runs out of steps may have up to 50 meV left. The size correction (after Kumagai and Oba) uses a static permittivity of 13.3 to 14.1 by axis.", "The remaining notes are on the crystal's structure and ground state.", "Without spin–orbit coupling, a narrow gap in r²SCAN+rVV10 of a compound of Sb, Te, Hg or Tl can be too wide as well as too narrow.", "With spin–orbit coupling a gap in r²SCAN+rVV10 is usually too narrow, so it needn't be nearer the real one than the gap without."], "caution": "Some of these results are doubtful; see the notes after them.", "values": {"stable_charges": null, "transition_levels": null, "formation_energy_with_fermi_level_at_valence_band_top_eV": null, "formation_energy_with_fermi_level_in_mid_gap_eV": null}, "structure": {"cell": {"a": 6.538, "c": 12.842}, "sites": [["Mg", "4a", 0, 0, 0], ["Sn", "4b", 0, 0, 0.5], ["Sb", "8d", 0.249, 0.25, 0.125]], "relaxed_in": "r²SCAN+rVV10", "starting_structure": "a calculated one, made by putting other elements into a structure from the Materials Project or the Crystallography Open Database and relaxing it with the learned potential PET-OMat"}, "ground_state": {"method": "r²SCAN+rVV10", "program": "our DFT code", "energy_above_hull_meV_per_atom": 22, "magnetic_order": "none"}, "notes_on_the_results": {"notes": ["The band edges are HSE06's, by our DFT code, 1.0 eV apart. Aligned by the mean electrostatic potential, HSE06's valence-band top lies 0.16 eV below r²SCAN+rVV10's, and its conduction-band bottom 0.08 eV above r²SCAN+rVV10's, whose gap is 0.78 eV with the supercell's settings. These values leave out spin–orbit coupling, which narrows the ground state's gap by 0.18 eV. Unless it is said below, a deep level stays put while those edges move, so its depth changes by that edge's shift.", "The defect's levels aren't settled, since at a charge of 0 and −4 a run didn't finish or didn't settle, and at a charge of −2 the whole cell rearranged. Started from the same rearrangement, the perfect supercell gains nothing that matters in PBEsol, so the rearrangement is the defect's own, and reaches too far for this cell.", "The study goes on without counting those runs of the defect, so none of the numbers below is settled. As the Fermi level rises through the gap, the defect's charge goes from +1 to −1. (+1/−1) lies 0.81 eV above the valence-band top and 0.21 eV below the conduction-band bottom. It takes more than one electron at once, but there the charge 0 lies 0.06 eV higher, so near that a negative U isn't shown.", "At a charge of +1, with one unpaired electron and 95% of the atoms' spin on one Ce, it has 2 Sn at 3.08 to 3.28 Å, 6 Sb at 3.13 to 3.46 Å and 1 Mg at 3.29 Å, where Mg had 4 Sb at 2.81 Å (of which 1 Sb is now 4.82 Å away), and lies 2.4 Å off the site, and one Sb atom has moved 1.0 Å towards the defect's site, and two Sb have formed a bond of 3.03 Å. At a charge of −1, with one unpaired electron and 95% of the atoms' spin on one Ce, it has 2 Sn at 2.99 to 3.35 Å, 6 Sb at 3.13 to 3.42 Å and 1 Mg at 3.36 Å, where Mg had 4 Sb at 2.81 Å (of which 1 Sb is now 4.51 Å away), and lies 2.6 Å off the site, and 2 Sb atoms have moved 0.8 to 0.9 Å off their sites, and two Sb have formed a bond of 3.03 Å.", "Formation energy, not settled: 2.06 eV with the Fermi level in mid-gap (1.55 eV at the valence-band top and 2.15 eV at the conduction-band bottom), under the conditions of growth that favour the defect most, with chemical potentials, counted from the elements at 0 K, of −2.84 eV for Ce and −0.82 eV for Mg, in equilibrium with elemental Sb, solid Mg₃Sb₂ from the Materials Project and solid CeSb₂ from the Materials Project. These energies put the crystal 22 meV per atom above its competing phases of other formulas, which is within the functional's error, so it is taken as level with them, which narrows the chemical potentials' range or fixes them.", "At a charge of −1 the defect can capture a hole from the valence-band top, which frees 0.75 eV. Its luminescence isn't settled, since its levels aren't, so these numbers are only for information. The atoms then move, by 17.8 amu^½ Å in mass-weighted distance, and give 0.25 eV to phonons, so the emission peaks at 0.50 eV. By the forces that set off that motion, the phonons' mean energy is 11 meV, and so the Huang–Rhys factor is 24. That makes the band 0.12 eV wide at half its height in the cold, and 0.27 eV at 300 K. The two states' parabolas cross 0.25 eV up, which is the classical barrier to capture without light. Any error in HSE06's gap passes into these energies. This capture is at the level (0/−1), 0.75 eV above the valence-band top and 0.27 eV below the conduction-band bottom. That isn't among the levels above, since the state at a charge of 0 misses being stable by 0.06 eV where it comes nearest. In that state, with two unpaired electrons and 75% of the atoms' spin on one Ce, it has 2 Sn at 3.11 Å, 6 Sb at 3.14 to 3.43 Å and 1 Mg at 3.32 Å, where Mg had 4 Sb at 2.81 Å (of which 1 Sb is now 4.89 Å away), and lies 2.5 Å off the site, and one Sb atom has moved 0.9 Å towards the defect's site, and two Sb have formed a bond of 3.07 Å.", "At a charge of +2, 0, −2 and −4 at least one starting structure didn't settle, or rearranged the whole cell, and is left out. Where Ce has a partly filled d or f shell, its levels are less sure, since r²SCAN misplaces such a shell. Spin–orbit coupling is left out, though it is strong in the f shell of Ce.", "Each charge's spin was chosen at a k-point that splits degenerate levels, and in PBEsol unless another came close there, so a higher one may be the true one. At a charge of +1 and −1 it has moved so far that it is really an interstitial beside a vacancy. Only the nearest neighbours are listed, so longer bonds may be left out."]}, "run_times": {"this_property": ["Our DFT code, r²SCAN single point, 2 runs (8 atoms): 6 s (32 k-points) and 10 s (147 k-points) on 4 vCPUs.", "Our DFT code, r²SCAN single point with band energies, 3 runs (8 atoms, 75 k-points): from 5 s (bands at 4 k-points) to 23 s (bands at 61 k-points) on 4 vCPUs, summing to 37 s.", "Our DFT code, HSE06 single point with band energies (8 atoms, 75 k-points, bands at 2 k-points): 45 s on 16 vCPUs (AMD EPYC).", "Our DFT code, r²SCAN DFPT Γ-point phonons, permittivity and Born charges with their ground state (8 atoms, 75 k-points, further k-points of its own for the field's response): 1.9 min on 4 vCPUs (AMD EPYC 9R45).", "pydefect, finite-size charge corrections, 33 runs: 2 to 3 s each on 4 vCPUs, summing to 78 s.", "Its runs, timed or not, include those on the perfect crystal, and any on an element, but not those behind its hull of competing phases."]}}